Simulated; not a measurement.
{"formula": "MoFe4Ir", "space_group": "F-43m", "property": "relaxed structure and formation energy", "method": {"name": "r²SCAN", "program": "dft", "known_error": "On magnetic metals in our tests, it missed measured formation enthalpies by 0.08 eV per atom and volumes by 2% on average. Its competing phases and elements may have used any of our builds. Put on one zero, their energies agreed within 0.13 meV per atom in nine of ten, but about one magnetic run in fifty ended in another state."}, "notes": ["A learned potential took the relaxation's first steps, and DFT finished it. No distortion of lower symmetry was looked for, except any that an order of spins or orbitals brings, so the crystal may be unstable against one.", "The values with spin–orbit coupling rest on a further run, with no atom moved and the spins started along c. All the others leave it out.", "The hull is built from a list of measured and predicted phases of these elements, in the same method. Most of those were relaxed by a learned potential and then loosely by DFT, which in a few left the potential's cell as it was.", "In our tests the cohesive energies of 22 transition metals missed by 0.4 eV per atom on average, and a compound carries its elements' errors in proportion.", "The states at the Fermi level are averaged over about 0.1 eV.", "The formation energy is relative to bcc Mo, ferromagnetic bcc Fe and fcc Ir.", "Our list of phases has no other structure of this formula, so none was compared.", "r²SCAN puts the magnetic metals Cr, Fe and Co too low in energy beside many of their compounds, so one that has been made can seem unstable, most of all where that element is among its competing phases. In our tests, the formation energies of CoSb, Co₂P, Zr₂Co, HfCo₂, FeGe, FeSi and Cr₃Si lay about 0.1 to 0.2 eV per atom above measured ones, but those of Pt's alloys with Cr or Fe (CrPt₃, FePt, FePt₃ and Fe₃Pt) lay about as far below.", "r²SCAN can give a metal moments that are too large, or that the real one lacks, and can choose the wrong order."], "values": {"formation_energy_eV_per_atom": 0.026, "energy_above_hull_meV_per_atom": 147, "cohesive_energy_eV_per_atom": 5.21, "band_gap_eV": 0.0, "states_at_fermi_level_per_eV_per_atom": 0.76, "unenhanced_sommerfeld_coefficient_mJ_per_K2_per_mol_of_atoms": 1.8, "density_g_per_cm3": 11.28, "volume_Å3_per_atom": 12.55, "magnetic_order": "ferrimagnetic", "kind_of_order_is_decided_in_this_method": true, "net_moment_μB_per_formula_unit": 8.99, "formation_energy_with_spin_orbit_eV_per_atom": 0.023, "band_gap_with_spin_orbit_eV": 0.0, "states_at_fermi_level_with_spin_orbit_per_eV_per_atom": 0.76, "dimensions_of_bonding": 3, "is_polar": false, "nearest_neighbours_Å": {"Fe–Fe": 2.36, "Fe–Ir": 2.78, "Mo–Fe": 2.78}, "neighbours": {"Mo": "12 Fe at 2.78 Å and 4 Ir at 2.90 Å", "Fe": "6 Fe (3 at 2.36 and 3 at 2.38 Å), 3 Mo at 2.78 Å and 3 Ir at 2.78 Å [icosahedron]", "Ir": "12 Fe at 2.78 Å and 4 Mo at 2.90 Å"}, "lowest_mixture_of_other_formulas": [{"formula": "Fe7Ir", "space_group": "Im-3m", "share_of_atoms": 0.762, "formation_energy_eV_per_atom": -0.096, "structure_is_by_analogy": true}, {"formula": "MoIr", "space_group": "Pmma", "share_of_atoms": 0.143, "formation_energy_eV_per_atom": -0.34, "structure_is_from": "the Materials Project"}, {"formula": "Mo", "share_of_atoms": 0.095}], "energy_above_that_mixture_meV_per_atom": 147}, "structure": {"cell": {"a": 6.703}, "sites": [["Mo", "4a", 0, 0, 0], ["Fe", "16e", 0.6253, 0.6253, 0.6253], ["Ir", "4c", 0.25, 0.25, 0.25]], "relaxed_in": "r²SCAN", "before_relaxation": {"source": "a calculated one from the Alexandria database", "space_group": "F-43m", "cell": {"a": 6.643}, "sites": [["Mo", "4a", 0, 0, 0], ["Fe", "16e", 0.6246, 0.6246, 0.6246], ["Ir", "4c", 0.25, 0.25, 0.25]]}}, "run_times": {"relaxation_and_ground_state": ["The learned potential PET-OMat, first guess at the structure, which DFT may not use (6 atoms): 10 s on 4 vCPUs (AMD EPYC).", "r²SCAN single point (6 atoms, 5×5×5 k-mesh, spin-polarised): 8 s on 4 vCPUs (AMD EPYC).", "r²SCAN relaxation (6 atoms, 8×8×8 k-mesh, spin-polarised, 6 steps): 16 s on 4 vCPUs (AMD EPYC).", "r²SCAN relaxation (6 atoms, 8×8×8 k-mesh, spin-polarised, 8 steps): 19 s on 16 vCPUs (AMD EPYC).", "r²SCAN single point, 15 runs: from 5 s (6 atoms, 432 k-points, light settings) to 39 s (6 atoms, 1,152 k-points, spin-polarised) on 4 vCPUs (AMD EPYC), summing to 4.2 min.", "r²SCAN single point (12 atoms, 216 k-points, spin-polarised, light settings): 16 s on 16 vCPUs (AMD EPYC).", "r²SCAN single point with band energies (6 atoms, 11×11×11 k-mesh, bands at 108 k-points, spin-polarised): 31 s on 4 vCPUs (AMD EPYC).", "r²SCAN single point with density of states (6 atoms, 6×6×6 k-mesh, 12×12×12 k-mesh for the density of states, spin-polarised): 15 s on 4 vCPUs (AMD EPYC).", "r²SCAN+SOC single point with density of states (6 atoms, 6×6×6 k-mesh, 12×12×12 k-mesh for the density of states): 20 s on 16 vCPUs (AMD EPYC).", "Together these used 37 vCPU-minutes."]}}